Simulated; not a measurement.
{"series": "Reduction of W(VI) with 2 × L, at a net charge of 0, to W(V), with a proton for each electron", "what_changes": "the ligand L", "about": "These values are gathered from the members' own records, and the series may have further members that aren't given here. A pair of members is compared in the methods that have both. The methods disagree on it if two put it in opposite orders, each by more than any stated margin, and it's otherwise too close to tell if one is within that margin. Signs are counted likewise. A percentage is null where the mean size is within the margin. Agreement between methods doesn't show that they're right.", "quantities": [{"quantity": "standard potential against the hydrogen electrode, in V, with 12 outer waters", "methods_and_checks": ["Single points in def2-TZVPD and SMD water, with any CCSD(T) in a local approximation (DLPNO) and near its basis limit, on B3LYP-D4's structures and vibrations of the lowest forms that a learned potential proposed, at 25 °C. Any CCSD(T) has ωB97M-V's outer waters. All methods share their arrangements, which scatter by about 6 kJ/mol a solute, so small differences between members may be chance. Against 76 potentials that were measured, or follow from measured constants, ωB97M-V's values with 12 outer waters were 0.20 V off on average (34% of their mean size), with a mean error of +0.12. The other methods' average misses were: PBE0-D3(BJ) 0.19, r²SCAN-D4 0.31, CCSD(T) 0.08 (on 12). Between like-charged cases that differ only in the ion or the ligand, the 104 changes were off by 35% of their measured mean size, and 96% of the 83 of 0.2 V or more had the right sign. Within one oxidation state, the 46 changes were off by 14% of their measured mean size, and 100% of the 35 of 0.2 V or more had the right sign. The check of ωB97M-V, whose marks were 0.3 V, 50% and 85%, was passed."], "members": [{"member": "chloride", "note": "[WO₂Cl₂(H₂O)₂] + H⁺ + e⁻ ⇌ [WOCl₂(OH)(H₂O)₂].", "ωB97M-V": 0.33, "PBE0-D3(BJ)": 0.26, "r²SCAN-D4": 0.01}, {"member": "fluoride", "note": "[WO₂F₂(H₂O)₂] + H⁺ + e⁻ ⇌ [WOF₂(OH)(H₂O)₂].", "ωB97M-V": -0.39, "PBE0-D3(BJ)": -0.55, "r²SCAN-D4": -0.84}], "agreement": {"margin": 0.05, "all methods": {"on_each_member's_sign": {"agree": 1, "disagree": 0, "too_close_to_tell": 1}, "on_each_pair's_order": {"agree": 1, "disagree": 0}}, "PBE0-D3(BJ) against ωB97M-V": {"on_each_member's_sign": {"agree": 2, "disagree": 0}, "on_each_pair's_order": {"agree": 1, "disagree": 0}, "mean_difference": -0.115, "mean_absolute_difference_as_percent_of_the_mean_size": 31.9, "mean_absolute_difference_in_changes_between_members_as_percent_of_their_mean_size": 12.5}, "r²SCAN-D4 against ωB97M-V": {"on_each_member's_sign": {"agree": 1, "disagree": 0, "too_close_to_tell": 1}, "on_each_pair's_order": {"agree": 1, "disagree": 0}, "mean_difference": -0.385, "mean_absolute_difference_as_percent_of_the_mean_size": 106.9, "mean_absolute_difference_in_changes_between_members_as_percent_of_their_mean_size": 18.1}}}, {"quantity": "standard potential against the hydrogen electrode, in V, with no outer waters", "methods_and_checks": ["Single points in def2-TZVPD and SMD water, with any CCSD(T) in a local approximation (DLPNO) and near its basis limit, on B3LYP-D4's structures and vibrations of the lowest forms that a learned potential proposed, at 25 °C. Each species' form was chosen by ωB97M-V, allowing for outer waters, and so needn't be its lowest without them, or in another method. Against 76 potentials that were measured, or follow from measured constants, ωB97M-V's values with no outer waters were 0.47 V off on average (83% of their mean size), with a mean error of +0.43. The other methods' average misses were: PBE0-D3(BJ) 0.36, r²SCAN-D4 0.27, LC-ωPBE-D3(BJ) 0.44, CCSD(T) 0.29 (on 12). Between like-charged cases that differ only in the ion or the ligand, the 104 changes were off by 29% of their measured mean size, and 99% of the 83 of 0.2 V or more had the right sign. Within one oxidation state, the 46 changes were off by 18% of their measured mean size, and 100% of the 35 of 0.2 V or more had the right sign. The check of ωB97M-V, whose marks were 0.3 V, 50% and 85%, was missed."], "members": [{"member": "chloride", "note": "[WO₂Cl₂(H₂O)₂] + H⁺ + e⁻ ⇌ [WOCl₂(OH)(H₂O)₂].", "ωB97M-V": 0.04, "PBE0-D3(BJ)": -0.06, "r²SCAN-D4": -0.32, "LC-ωPBE-D3(BJ)": 0.13}, {"member": "fluoride", "note": "[WO₂F₂(H₂O)₂] + H⁺ + e⁻ ⇌ [WOF₂(OH)(H₂O)₂].", "ωB97M-V": -0.43, "PBE0-D3(BJ)": -0.54, "r²SCAN-D4": -0.84, "LC-ωPBE-D3(BJ)": -0.35}], "agreement": {"margin": 0.05, "all methods": {"on_each_member's_sign": {"agree": 1, "disagree": 1}, "on_each_pair's_order": {"agree": 1, "disagree": 0}}, "PBE0-D3(BJ) against ωB97M-V": {"on_each_member's_sign": {"agree": 1, "disagree": 0, "too_close_to_tell": 1}, "on_each_pair's_order": {"agree": 1, "disagree": 0}, "mean_difference": -0.105, "mean_absolute_difference_as_percent_of_the_mean_size": 44.7, "mean_absolute_difference_in_changes_between_members_as_percent_of_their_mean_size": 2.1}, "r²SCAN-D4 against ωB97M-V": {"on_each_member's_sign": {"agree": 1, "disagree": 0, "too_close_to_tell": 1}, "on_each_pair's_order": {"agree": 1, "disagree": 0}, "mean_difference": -0.385, "mean_absolute_difference_as_percent_of_the_mean_size": 163.8, "mean_absolute_difference_in_changes_between_members_as_percent_of_their_mean_size": 10.6}, "LC-ωPBE-D3(BJ) against ωB97M-V": {"on_each_member's_sign": {"agree": 1, "disagree": 0, "too_close_to_tell": 1}, "on_each_pair's_order": {"agree": 1, "disagree": 0}, "mean_difference": 0.085, "mean_absolute_difference_as_percent_of_the_mean_size": 36.2, "mean_absolute_difference_in_changes_between_members_as_percent_of_their_mean_size": 2.1}}}]}